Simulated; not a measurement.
{"formula": "EuVO4", "space_group": "I4_1/amd", "property": "relaxed structure and ground state", "method": {"name": "r²SCAN+D3", "program": "dft", "in_general": "The crystal is relaxed with density functional theory in a plane-wave PAW code, using r²SCAN+D3, with spin. That is r²SCAN, a meta-GGA functional, with the D3(BJ) correction for dispersion forces. DFT starts from a learned potential's guess (PET-MAD or PET-OMat) where that lies near the starting structure, and from the starting structure too where the guess goes far. A few collinear magnetic orders are tried wherever a moment survives, and the relaxation keeps the starting symmetry unless such an order lowers it. All this is at 0 K, for perfectly ordered crystals, without zero-point energy, spin–orbit coupling or a Hubbard U. D3 adds an attraction between pairs of atoms, whose strength goes by their elements and their numbers of neighbours. It is used with Becke–Johnson damping and without its three-body term. D4 has one, but its pair terms differ too, since they depend on charges and have other fitted numbers. In the binding between layers, chains or molecules, that difference outweighed the triples in about half of 38 crystals that we compared. For some elements the pairs' strength can change abruptly with the number of neighbours, which put steps of up to 75 meV per atom in the energies of their measured crystals as we scaled the cells. Such steps turned up with Cr, Mn, Fe, Co, Ni, Ge, Mo, Tc, Ru, Pd, In, Sn, W, Re, Tl and Pb, though seldom with some of them.", "caveats": ["r²SCAN puts Eu's filled 4f levels too high, which narrows the gap of a compound of divalent Eu or closes it, and its volume can be 5% too small. It also binds trivalent Eu too weakly, by about 0.6 eV for each Eu atom beyond its usual error, in our test against measurement."]}, "notes": ["r²SCAN puts Eu's filled 4f levels too high, which narrows the gap of a compound of divalent Eu or closes it, and its volume can be 5% too small. It also binds trivalent Eu too weakly, by about 0.6 eV for each Eu atom beyond its usual error, in our test against measurement."], "caution": "Some of these results are doubtful; see the notes after them.", "structure": {"origin_choice": 2, "cell": {"a": 7.223, "c": 6.349}, "sites": [["Eu", "4a", 0, 0.75, 0.125], ["V", "4b", 0, 0.25, 0.375], ["O", "16h", 0, 0.068, 0.2036]], "relaxed_in": "r²SCAN+D3", "starting_structure": "a calculated one from the Materials Project", "before_relaxation": {"space_group": "I4_1/amd", "origin_choice": 2, "cell": {"a": 7.295, "c": 6.402}, "sites": [["Eu", "4a", 0, 0.75, 0.125], ["V", "4b", 0, 0.25, 0.375], ["O", "16h", 0, 0.0685, 0.2043]]}}, "values": {"volume_Å3_per_atom": 13.8, "density_g_per_cm3": 5.35, "formation_energy_eV_per_atom": -2.993, "band_gap_eV": 0.52, "least_direct_gap_eV": 0.54, "magnetic_order": "ferromagnetic", "net_spin_moment_μB_per_formula_unit": 6.0, "largest_atomic_spin_moment_μB": 5.93}, "notes_on_the_results": {"notes": ["Relaxed EuVO₄: space group I4_1/amd, 12 atoms in the primitive cell, 13.80 Å³ per atom, 5.35 g/cm³", "Neighbours: Eu has 8 O (4 at 2.35 and 4 at 2.47 Å) [distorted EuO₈ triangular dodecahedron]. V has 4 O at 1.71 Å [VO₄ tetrahedron, angles 101 to 114°]. O has 1 V at 1.71 Å and 2 Eu at 2.35 and 2.47 Å. The shortest Eu–V distance is 3.17 Å, Eu–Eu 3.94 Å and V–V 3.94 Å.", "Formation energy: −2.993 eV per atom, from distorted bcc Eu (space group Cmme, antiferromagnetic in r²SCAN+D3), bcc V (space group Im-3m) and O₂ molecules.", "A moment of about 6 μB marks Eu as trivalent, or nearly so. The real trivalent ion has no moment in its ground state, since its orbital moment, which is left out here, cancels its spin. r²SCAN+D3 also puts its one empty majority-spin 4f level at or just above the Fermi level, which closes any real gap or makes it far too narrow.", "Magnetism: undecided, since the lowest states are too close to rank with confidence. One has opposed spins and no net moment, and the results here are for another, which is ferromagnetic, with a net moment of 6.00 μB per formula unit (μ₀M = 0.844 T). The moments within atomic spheres, whose radii are about 0.4 of each atom's shortest bond and so grow with it, are Eu 5.93 μB.", "No state is clearly lower than this one, of those found from 22 collinear starts. On one structure close to the final one, rougher runs with fewer k-points give the states these energies in meV per Eu, by the share of Eu–Eu pairs that are opposed: all at 3.94 Å and none at 6.04 Å, −0.1; parallel, 0; 3/4 at 3.94 Å and half at 6.04 Å, 0.0; half at 3.94 Å and none at 6.04 Å, +0.1. With each relaxed and with the full k-points, the best other state lies 0.1 meV per Eu lower. That is within these runs' error, and here parallel spins are shown. The gap depends on the order: in r²SCAN+D3 and on the same k-points, the other state, with opposed spins and no net moment, has a gap that is 0.17 eV wider. The list leaves out further states, from +0.3 up.", "The starting symmetry leaves electrons in a partly filled degenerate level, so strains that split it were tried too, and led to this state.", "Parallel spins gain 188 meV per Eu on leaving the crystal's symmetry, under which the electrons share a degenerate level's orbitals equally. That comes from filling some of those orbitals rather than others, together with the distortion, and mostly from the filling if the atoms hardly move.", "Spin–orbit coupling, which is left out here, splits an f shell's levels by itself, so the real crystal may have no such gain and no such distortion.", "That distortion strains the crystal by up to 0.6% and shifts atoms by up to 0.02 Å, which is averaged out in the structure above.", "Band gap (r²SCAN+D3): 0.52 eV, indirect, from a point near k = (0, 0, 0.73) to a point near k = (0, 0, 0.44). At their nearest, the two edges' k-points lie 0.28 Å⁻¹ apart. Both edges belong to the majority spin. The least direct gap within one spin is 0.54 eV, at a point near k = (0, 0, 0.53). Here k is in the reciprocal axes of the conventional cell."], "on_the_method": {"caveats": ["A moment of about 6 μB marks Eu as trivalent, or nearly so. The real trivalent ion has no moment in its ground state, since its orbital moment, which is left out here, cancels its spin. r²SCAN+D3 also puts its one empty majority-spin 4f level at or just above the Fermi level, which closes any real gap or makes it far too narrow."]}}, "run_times": {"this_calculation": ["r²SCAN+D3 single point, 12 runs (spin-polarised): from 19 s (12 atoms, 4×4×4 k-mesh, light settings) to 2.3 min (24 atoms, 54 k-points, light settings) on 4 vCPUs, summing to 9.2 min.", "r²SCAN+D3 single point, 3 runs (spin-polarised): from 14 s (12 atoms, 8×8×8 k-mesh) to 2.1 min (24 atoms, 64 k-points, light settings) on 16 vCPUs (AMD EPYC), summing to 3.6 min.", "r²SCAN+D3 relaxation, 3 runs (spin-polarised): from 40 s (12 atoms, 6×6×6 k-mesh, 6 steps) to 3.5 min (24 atoms, 63 k-points, 8 steps) on 16 vCPUs (Intel Xeon), summing to 6.1 min.", "r²SCAN+D3 single point, 5 runs (24 atoms, spin-polarised, light settings): from 10 s (36 k-points) to 22 s (64 k-points) on 16 vCPUs (Intel Xeon), summing to 72 s.", "r²SCAN+D3 single point, 12 runs (12 atoms, spin-polarised): from 12 s (72 k-points, light settings) to 34 s (240 k-points) on 4 vCPUs (Intel Xeon), summing to 4.2 min.", "r²SCAN+D3 relaxation (12 atoms, 5×5×5 k-mesh, spin-polarised, 7 steps): 14 s on 16 vCPUs (AMD EPYC).", "r²SCAN+D3 single point with band energies, 3 runs (12 atoms, 240 k-points, spin-polarised): from 9 s (bands at 10 k-points) to 16 s (bands at 151 k-points) on 16 vCPUs, summing to 35 s.", "s-dftd3, D3 dispersion energies at several volumes (12 atoms): 1 s on 4 vCPUs (AMD EPYC).", "Together these used 4.0 vCPU-hours."]}}